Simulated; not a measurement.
{"formula": "Ti2AuAl3", "space_group": "R-3m", "property": "magnetic moments under pressure", "method": {"name": "r²SCAN, from cells of slightly less and more volume with the shape and atoms relaxed, at 0 K", "program": "dft", "known_error": "In our tests of r²SCAN on three strongly magnetic metals, the net moment's fall with pressure was within 12% of the measured one in two of them, but three times too small in YFe₂, and in 29 crystals whose d ln m/d ln V was 1 or more, another meta-GGA found no magnetic order in half, and typically differed by a factor of two in the rest."}, "notes": ["The values leave out spin–orbit coupling.", "The remaining notes are on the crystal's structure and ground state.", "r²SCAN can give a metal moments that are too large, or that the real one lacks, and can choose the wrong order."], "caution": "The crystal's structure or ground state is in some doubt; see the notes after the results.", "values": {"log_moment_slope_with_log_volume": 4.12, "hydrostatic_bulk_modulus_GPa": 126}, "structure": {"cell": {"a": 5.195, "c": 12.407}, "sites": [["Ti", "6c", 0, 0, 0.3786], ["Au", "3a", 0, 0, 0], ["Al", "9d", 0.5, 0, 0.5]], "relaxed_in": "r²SCAN", "starting_structure": "a guess, made by putting other elements into another crystal's structure, and relaxing or resizing it with learned potentials"}, "ground_state": {"method": "r²SCAN", "program": "dft", "energy_above_hull_meV_per_atom": 18, "magnetic_order": "ferromagnetic", "kind_of_order_is_decided_in_this_method": false}, "notes_on_the_results": {"notes": ["With 2% less and more volume (steps of 0.02 in ln V), and the shape and atoms relaxed, in the same magnetic order, the pressure changes by +2.64 and −2.41 GPa, which is a bulk modulus of 126 GPa. Each 1% of volume changes a by 0.38% and c by 0.23%.", "The integral of the spin density's size, which is 0.30 μB per atom, changes by −8.53% when squeezed and by +7.94% when stretched, so d ln m/d ln V is 4.12. The net moment changes by −0.131 and +0.118 μB per formula unit.", "The remaining notes are on the crystal's structure and ground state.", "Another structure of this formula, one from Alexandria in space group P6_3/mmc, lies 18 meV per atom below the crystal.", "The magnetic order is undecided, since the lowest states are too close to rank with confidence."]}, "run_times": {"this_property": ["r²SCAN relaxation in a fixed cell, 7 runs (6 atoms, 1,024 k-points, spin-polarised): from 11 s to 16 s (both of those: 2 steps) on 16 vCPUs (Intel Xeon), summing to 92 s."]}}